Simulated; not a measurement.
{"formula": "MgMoO4·H2O", "space_group": "P-1", "property": "infrared spectrum", "method": {"name": "r²SCAN, from the harmonic vibrations at Γ and the Born charges", "program": "dft", "known_error": "In our tests of r²SCAN on 200 measured infrared and Raman lines of 41 crystals, half of the frequencies were within 1.6% and nine in ten within 7%, soft ones worst, but no intensity was compared with a measurement."}, "notes": ["By symmetry, the optical modes are 27Ag, seen in Raman spectra alone; and 24Au, seen in infrared spectra alone.", "Only a few kinds of bond are examined in naming a mode's motion, so it may also stretch others.", "The lines are at their harmonic, transverse frequencies. Stability away from Γ wasn't calculated. Intensities are areas, averaged over directions and for a mole of the formula as it's written. A relative one has the largest as 100, and is null where symmetry forbids the line. Only the main shares of the kinetic energy are given.", "Harmonic stretches of bonds to H lie several per cent above the real ones.", "The remaining notes are on the crystal's structure and ground state.", "In a wide-gap oxide of Ti, V, Nb, Ta, Mo or W, the gap in r²SCAN is typically 0 to 15% below the measured edge of absorption, by our tests."], "caution": "Some of these results are doubtful; see the notes after them.", "values": {"infrared_active_lines": 24, "strongest_line_cm-1": 3650, "its_intensity_km_per_mol": 845, "total_intensity_km_per_mol": 6155, "highest_polar_longitudinal_frequency_cm-1": 3670, "lines": [{"frequency_cm-1": 86, "symmetry": "Ag", "relative_intensity": null, "raman_active": true, "kinetic_energy": "O 61%, Mo 37%"}, {"frequency_cm-1": 99, "symmetry": "Ag", "relative_intensity": null, "raman_active": true, "kinetic_energy": "O 57%, Mo 36%"}, {"frequency_cm-1": 109, "symmetry": "Ag", "relative_intensity": null, "raman_active": true, "kinetic_energy": "O 48%, Mo 35%, Mg 15%"}, {"frequency_cm-1": 121, "symmetry": "Au", "relative_intensity": 0, "raman_active": false, "kinetic_energy": "O 92%", "motion": "shifts H₂O groups"}, {"frequency_cm-1": 125, "symmetry": "Ag", "relative_intensity": null, "raman_active": true, "kinetic_energy": "Mo 48%, O 47%"}, {"frequency_cm-1": 140, "symmetry": "Ag", "relative_intensity": null, "raman_active": true, "kinetic_energy": "O 82%"}, {"frequency_cm-1": 154, "symmetry": "Ag", "relative_intensity": null, "raman_active": true, "kinetic_energy": "O 91%"}, {"frequency_cm-1": 158, "symmetry": "Au", "relative_intensity": 2, "raman_active": false, "kinetic_energy": "O 87%"}, {"frequency_cm-1": 175, "symmetry": "Ag", "relative_intensity": null, "raman_active": true, "kinetic_energy": "O 71%, Mo 16%"}, {"frequency_cm-1": 182, "symmetry": "Au", "relative_intensity": 2, "raman_active": false, "kinetic_energy": "O 86%"}, {"frequency_cm-1": 190, "symmetry": "Au", "relative_intensity": 2, "raman_active": false, "kinetic_energy": "O 95%"}, {"frequency_cm-1": 231, "symmetry": "Au", "relative_intensity": 8, "raman_active": false, "kinetic_energy": "O 54%, Mg 28%"}, {"frequency_cm-1": 233, "symmetry": "Ag", "relative_intensity": null, "raman_active": true, "kinetic_energy": "O 67%"}, {"frequency_cm-1": 240, "symmetry": "Au", "relative_intensity": 16, "raman_active": false, "kinetic_energy": "O 64%, Mg 21%"}, {"frequency_cm-1": 271, "symmetry": "Ag", "relative_intensity": null, "raman_active": true, "kinetic_energy": "O 64%, Mg 27%"}, {"frequency_cm-1": 283, "symmetry": "Au", "relative_intensity": 3, "raman_active": false, "kinetic_energy": "O 67%, Mo 18%"}, {"frequency_cm-1": 294, "symmetry": "Ag", "relative_intensity": null, "raman_active": true, "kinetic_energy": "O 51%, Mg 20%, Mo 15%"}, {"frequency_cm-1": 300, "symmetry": "Au", "relative_intensity": 10, "raman_active": false, "kinetic_energy": "O 75%"}, {"frequency_cm-1": 308, "symmetry": "Au", "relative_intensity": 11, "raman_active": false, "kinetic_energy": "O 68%, Mg 18%"}, {"frequency_cm-1": 318, "symmetry": "Au", "relative_intensity": 26, "raman_active": false, "kinetic_energy": "Mg 50%, O 41%"}, {"frequency_cm-1": 323, "symmetry": "Au", "relative_intensity": 13, "raman_active": false, "kinetic_energy": "Mg 38%, O 33%, H 17%"}, {"frequency_cm-1": 323, "symmetry": "Ag", "relative_intensity": null, "raman_active": true, "kinetic_energy": "Mg 51%, O 43%"}, {"frequency_cm-1": 332, "symmetry": "Ag", "relative_intensity": null, "raman_active": true, "kinetic_energy": "O 80%"}, {"frequency_cm-1": 344, "symmetry": "Ag", "relative_intensity": null, "raman_active": true, "kinetic_energy": "Mg 46%, O 35%, H 18%"}, {"frequency_cm-1": 350, "symmetry": "Ag", "relative_intensity": null, "raman_active": true, "kinetic_energy": "O 76%, Mg 19%"}, {"frequency_cm-1": 363, "symmetry": "Au", "relative_intensity": 26, "raman_active": false, "kinetic_energy": "O 75%, Mg 19%"}, {"frequency_cm-1": 368, "symmetry": "Ag", "relative_intensity": null, "raman_active": true, "kinetic_energy": "O 78%"}, {"frequency_cm-1": 384, "symmetry": "Ag", "relative_intensity": null, "raman_active": true, "kinetic_energy": "O 77%, Mg 19%"}, {"frequency_cm-1": 394, "symmetry": "Ag", "relative_intensity": null, "raman_active": true, "kinetic_energy": "O 61%, Mg 22%"}, {"frequency_cm-1": 403, "symmetry": "Au", "relative_intensity": 25, "raman_active": false, "kinetic_energy": "Mg 48%, O 45%"}, {"frequency_cm-1": 410, "symmetry": "Au", "relative_intensity": 1, "raman_active": false, "kinetic_energy": "O 80%"}, {"frequency_cm-1": 429, "symmetry": "Au", "relative_intensity": 63, "raman_active": false, "kinetic_energy": "O 45%, H 41%"}, {"frequency_cm-1": 447, "symmetry": "Ag", "relative_intensity": null, "raman_active": true, "kinetic_energy": "H 51%, O 37%"}, {"frequency_cm-1": 496, "symmetry": "Au", "relative_intensity": 6, "raman_active": false, "kinetic_energy": "H 91%", "motion": "turns H₂O groups"}, {"frequency_cm-1": 594, "symmetry": "Ag", "relative_intensity": null, "raman_active": true, "kinetic_energy": "H 89%", "motion": "turns H₂O groups"}, {"frequency_cm-1": 649, "symmetry": "Au", "relative_intensity": 80, "raman_active": false, "kinetic_energy": "H 81%, O 16%", "motion": "turns H₂O groups"}, {"frequency_cm-1": 668, "symmetry": "Ag", "relative_intensity": null, "raman_active": true, "kinetic_energy": "H 88%", "motion": "turns H₂O groups"}, {"frequency_cm-1": 812, "symmetry": "Au", "relative_intensity": 71, "raman_active": false, "kinetic_energy": "O 71%, Mo 18%", "motion": "stretches Mo–O"}, {"frequency_cm-1": 827, "symmetry": "Ag", "relative_intensity": null, "raman_active": true, "kinetic_energy": "O 79%, Mo 19%", "motion": "stretches Mo–O"}, {"frequency_cm-1": 836, "symmetry": "Au", "relative_intensity": 89, "raman_active": false, "kinetic_energy": "O 80%, Mo 19%", "motion": "stretches Mo–O"}, {"frequency_cm-1": 847, "symmetry": "Ag", "relative_intensity": null, "raman_active": true, "kinetic_energy": "O 76%, Mo 18%", "motion": "stretches Mo–O"}, {"frequency_cm-1": 898, "symmetry": "Ag", "relative_intensity": null, "raman_active": true, "kinetic_energy": "O 84%, Mo 15%", "motion": "stretches Mo–O"}, {"frequency_cm-1": 912, "symmetry": "Au", "relative_intensity": 54, "raman_active": false, "kinetic_energy": "O 88%", "motion": "stretches Mo–O"}, {"frequency_cm-1": 971, "symmetry": "Au", "relative_intensity": 38, "raman_active": false, "kinetic_energy": "O 93%", "motion": "stretches Mo–O"}, {"frequency_cm-1": 973, "symmetry": "Ag", "relative_intensity": null, "raman_active": true, "kinetic_energy": "O 95%", "motion": "stretches Mo–O"}, {"frequency_cm-1": 1642, "symmetry": "Ag", "relative_intensity": null, "raman_active": true, "kinetic_energy": "H 93%", "motion": "bends H₂O groups"}, {"frequency_cm-1": 1644, "symmetry": "Au", "relative_intensity": 43, "raman_active": false, "kinetic_energy": "H 93%", "motion": "bends H₂O groups"}, {"frequency_cm-1": 3586, "symmetry": "Ag", "relative_intensity": null, "raman_active": true, "kinetic_energy": "H 96%", "motion": "stretches O–H symmetrically"}, {"frequency_cm-1": 3588, "symmetry": "Au", "relative_intensity": 37, "raman_active": false, "kinetic_energy": "H 96%", "motion": "stretches O–H symmetrically"}, {"frequency_cm-1": 3650, "symmetry": "Au", "relative_intensity": 100, "raman_active": false, "kinetic_energy": "H 93%", "motion": "stretches O–H antisymmetrically"}, {"frequency_cm-1": 3651, "symmetry": "Ag", "relative_intensity": null, "raman_active": true, "kinetic_energy": "H 93%", "motion": "stretches O–H antisymmetrically"}]}, "structure": {"cell": {"a": 5.656, "b": 5.832, "c": 6.889, "alpha": 100.8, "beta": 95.12, "gamma": 106.34}, "sites": [["Mg", "2i", 0.1405, 0.2092, 0.1937], ["Mo", "2i", 0.2449, 0.3787, 0.7489], ["O", "2i", 0.1202, 0.1386, 0.8758], ["O", "2i", 0.1428, 0.2687, 0.4944], ["O", "2i", 0.1425, 0.6342, 0.8303], ["O", "2i", 0.4085, 0.0295, 0.2173], ["O", "2i", 0.4243, 0.5292, 0.2066], ["H", "2i", 0.3691, 0.8525, 0.1895], ["H", "2i", 0.424, 0.9057, 0.8126]], "relaxed_in": "r²SCAN", "starting_structure": "a measured one from the Crystallography Open Database"}, "ground_state": {"method": "r²SCAN", "program": "dft", "energy_above_hull_meV_per_atom": 0, "magnetic_order": "none"}, "notes_on_the_results": {"notes": ["The second strongest line, at 836 cm⁻¹, is 89% as strong as the strongest, so a small error could make them change places.", "The Born charges, as means over directions and each element's atoms, are 2.61 for Mg, 3.72 for Mo, −1.48 for O and 0.54 for H. A line's dipole needn't follow from the mean Born charges, since their principal values run from −3.22 to −0.64 for O and from 0.29 to 0.95 for H."]}, "run_times": {"this_property": ["r²SCAN DFPT Γ-point phonons, permittivity and Born charges with their ground state (18 atoms, 48 k-points, further k-points of its own for the field's response): 34 s on 16 vCPUs (AMD EPYC)."]}}